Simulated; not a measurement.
{"formula": "Sr2Ni3IrSb4", "space_group": "P-4m2", "property": "orbital make-up of the electronic states", "method": {"name": "r²SCAN, with Löwdin's projections of the states", "program": "our DFT code", "known_error": "In our tests on 61 crystals, our DFT code and VASP agreed within 0.05 eV on a centre and 1 point on a share nine times in ten, but another choice of orbitals often changes a share by 10 to 60% of itself, and typically moves a centre by 0.1 eV, or by 0.3 for an early metal's d and 0.7 for a metal's p."}, "notes": ["Our DFT code projects the states on free atoms' orbitals, made orthogonal by Löwdin's method, and our own script averages over energy, so counts and shares are approximate.", "A shell's centre is the mean energy of the middle 80% of its filled states, over all its element's atoms, and its marks are the means around their 10% and 90% points. Its count includes its share of the bonds, so a formally empty shell has one too.", "Energies are from the Fermi level, and states are counted down to −12 eV, or −17 for Sb 5s and Sb 5p. A shell may have gaps between its marks, so its centre is a mean and needn't be a level. Weight in a distant band can pull a mark far out, and the centre too.", "Densities of states are of both spins, and are converged to about 5%, except beside narrow peaks and in dips. Those at the Fermi level are averaged over about 0.1 eV, so beside a steep edge they take in its tail.", "The rest of the states lies in shells that aren't named, such as most elements' outer s, or in no orbital, as between the atoms. Most metals' empty p shells aren't projected on, so their neighbours' counts and shares take in part of that weight.", "The empty d shell of Sr is projected on for the shares, and not for the counts.", "The d shell of Sr is wide enough to take in part of the neighbours' states, so its weight at the Fermi level can be too high.", "These states are calculated without spin–orbit coupling, which would split Ir 5d and Sb 5p."], "caution": "The crystal's structure or ground state is in some doubt; see the notes after the results.", "structure": {"cell": {"a": 4.522, "c": 10.275}, "sites": [["Sr", "2g", 0, 0.5, 0.2458], ["Ni", "1a", 0, 0, 0], ["Ni", "2g", 0, 0.5, 0.6201], ["Ir", "1b", 0.5, 0.5, 0], ["Sb", "1c", 0.5, 0.5, 0.5], ["Sb", "1d", 0, 0, 0.5], ["Sb", "2g", 0, 0.5, 0.8691]], "relaxed_in": "r²SCAN", "starting_structure": "a calculated one from the Alexandria database"}, "values": {"filled_shells": {"Ni 3d": {"electrons_per_atom": 9.0, "centre_eV": -1.84, "lower_mark_eV": -3.2, "upper_mark_eV": -0.9}, "Ir 5d": {"electrons_per_atom": 8.4, "centre_eV": -2.7, "lower_mark_eV": -4.6, "upper_mark_eV": -0.9}, "Sb 5s": {"electrons_per_atom": 1.7, "centre_eV": -10.02, "lower_mark_eV": -11.6, "upper_mark_eV": -5.0}, "Sb 5p": {"electrons_per_atom": 3.8, "centre_eV": -3.73, "lower_mark_eV": -6.0, "upper_mark_eV": -0.9}}, "states_at_the_fermi_level_per_eV_per_atom": 0.66, "mean_states_per_eV_per_atom_in_ranges_from_the_fermi_level": {"−1.5 to 0 eV": 0.86, "−0.3 to 0 eV": 0.63, "0 to 0.3 eV": 0.56, "0 to 1.5 eV": 0.4}, "shares_at_the_fermi_level_percent": {"Ni 3d": 33, "Sb 5p": 25, "Ir 5d": 19, "Sr 4d": 12, "Sb 5s": 4, "the rest": 7}, "states_at_the_fermi_level_per_eV_per_atom_of_its_element": {"Sr 4d": 0.4, "Ni 3d": 0.73, "Ir 5d": 1.22, "Sb 5s": 0.065, "Sb 5p": 0.41}}, "ground_state": {"method": "r²SCAN", "program": "our DFT code", "energy_above_hull_meV_per_atom": 47, "magnetic_order": "ferromagnetic", "kind_of_order_is_decided_in_this_method": false}, "notes_on_the_results": {"notes": ["Within 1.5 eV of the Fermi level the density of states, per eV and atom and averaged over about 0.1 eV, is highest (2.03) at the lower end of that range. Within 1.5 eV of the Fermi level it is lowest (0.27) at the upper end of that range.", "The remaining notes are on the crystal's structure and ground state.", "The magnetic order is undecided, since the lowest states are too close to rank with confidence. DFT often gives a metal weak moments that the real one lacks, so this one's may not be real."]}, "run_times": {"this_property": ["Our DFT code, r²SCAN single point with density of states, 6 runs (10 atoms, 1,575-point k-mesh for the density of states, spin-polarised): from 2.1 min (256 k-points) to 5.2 min (864 k-points) on 16 vCPUs (AMD EPYC), summing to 23 min.", "Of these, the runs added for the analysis of the shells (methods run: r²SCAN) used 3.0 vCPU-hours.", "Of these, the runs added for the analysis of the Fermi level (methods run: r²SCAN) used 3.1 vCPU-hours.", "A calculation may also rest on runs that weren't added for it."]}}